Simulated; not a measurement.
{"formula": "Cs2GeCl4", "space_group": "I4/mmm", "property": "orbital make-up of the electronic states", "method": {"name": "r²SCAN+rVV10, with Löwdin's projections of the states", "program": "our DFT code", "known_error": "In our tests on 61 crystals, our DFT code and VASP agreed within 0.05 eV on a centre and 1 point on a share nine times in ten, but another choice of orbitals often changes a share by 10 to 60% of itself, and typically moves a centre by 0.1 eV, or by 0.3 for an early metal's d and 0.7 for a metal's p."}, "notes": ["Our DFT code projects the states on free atoms' orbitals, made orthogonal by Löwdin's method, and our own script averages over energy, so counts and shares are approximate.", "A shell's centre is the mean energy of the middle 80% of its filled states, over all its element's atoms, and its marks are the means around their 10% and 90% points. Its count includes its share of the bonds, so a formally empty shell has one too.", "Energies are from the valence-band top, and states are counted down to −17 eV. A shell may have gaps between its marks, so its centre is a mean and needn't be a level. Weight in a distant band can pull a mark far out, and the centre too.", "The shares of the highest filled and the lowest empty state are means over any states that are degenerate with them. Those within 0.3 eV can differ, since a flatter band nearby can outweigh that state.", "The rest of the states lies in shells that aren't named, such as most elements' outer s, or in no orbital, as between the atoms. Most metals' empty p shells aren't projected on, so their neighbours' counts and shares take in part of that weight.", "The empty d shell of Cs isn't projected on, so the other atoms' shares take in part of that weight.", "These states are calculated without spin–orbit coupling, which would split Cs 5p.", "The remaining notes are on the crystal's structure and ground state.", "The gap of a halide in r²SCAN+rVV10 is typically 25 to 35% too narrow, by our tests."], "structure": {"cell": {"a": 5.221, "c": 17.04}, "sites": [["Cs", "4e", 0, 0, 0.3575], ["Ge", "2a", 0, 0, 0], ["Cl", "4c", 0, 0.5, 0], ["Cl", "4e", 0, 0, 0.1564]], "relaxed_in": "r²SCAN+rVV10", "starting_structure": "a calculated one from the Open Quantum Materials Database"}, "values": {"filled_shells": {"Cs 5p": {"electrons_per_atom": 6.0, "centre_eV": -8.26, "lower_mark_eV": -8.4, "upper_mark_eV": -8.1}, "Ge 4s": {"electrons_per_atom": 1.9, "centre_eV": -6.69, "lower_mark_eV": -10.8, "upper_mark_eV": -1.1}, "Ge 4p": {"electrons_per_atom": 1.6, "centre_eV": null, "lower_mark_eV": null, "upper_mark_eV": -3.0}, "Cl 3p": {"electrons_per_atom": 5.6, "centre_eV": -3.29, "lower_mark_eV": -5.2, "upper_mark_eV": -2.4}}, "shares_within_0.3_eV_of_the_valence_band_top_percent": {"Cl 3p": 56, "Ge 4s": 36, "Ge 4p": 5, "the rest": 3}, "shares_within_0.3_eV_of_the_conduction_band_bottom_percent": {"Ge 4p": 78, "Cl 3p": 6, "Ge 4s": 1, "the rest": 16}, "shares_of_the_highest_filled_state_percent": {"Cl 3p": 60, "Ge 4s": 38, "the rest": 2}, "shares_of_the_lowest_empty_state_percent": {"Ge 4p": 79, "Cl 3p": 3, "the rest": 18}}, "ground_state": {"method": "r²SCAN+rVV10", "program": "our DFT code", "energy_above_hull_meV_per_atom": 20, "magnetic_order": "none"}, "notes_on_the_results": {"notes": ["Part of Ge 4p lies far down, among the s bands, which pull its lower mark down to −15.9 eV, and can pull its centre too, which comes out at −6.37 eV, so neither is given as a value.", "The highest energy at which Cs 5p holds most of the states is −8.08 eV, with no empty range between that and the next filled states."]}, "run_times": {"this_property": ["Our DFT code, r²SCAN+rVV10 single point with density of states (7 atoms, 5×5×5 k-mesh, 11×11×11 k-mesh for the density of states): 16 s on 16 vCPUs (Intel Xeon)."]}}